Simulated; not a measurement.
{"formula": "Si3P4", "space_group": "P-43m", "property": "point defect", "of": {"defect": "V on Si's site"}, "method": {"name": "r²SCAN supercell at one k-point, searched from several starting structures in PBEsol, corrected for its size, and set against HSE06's band edges", "program": "VASP 6.6.1, with our DFT code for the band edges and the permittivity, and pydefect 0.10.1 for the correction", "known_error": "Twenty-nine levels of Ti to Cu, nearly all in tetrahedral semiconductors, were 0.2 eV from measured ones on average, but both in gaps of over 3.5 eV were 0.8 too high; formation energies were 0.5 eV off for Schottky and Frenkel pairs, nearly all in halides, and a like calculation of neutral oxygen vacancies was 0.8 eV off."}, "notes": ["Where V has a partly filled d or f shell, its levels are less sure, since r²SCAN misplaces such a shell.", "Only the nearest neighbours are listed, so longer bonds may be left out."], "caution": "Some of these results are doubtful; see the notes after them.", "values": {"host_band_gap_eV": 1.02, "stable_charges": [0], "transition_levels": [], "formation_energy_with_fermi_level_at_valence_band_top_eV": {"+1": 2.01, "0": 1.75, "-1": 2.79}, "formation_energy_with_fermi_level_in_mid_gap_eV": 1.75, "growth_for_these_energies": {"favours_the_defect": "most", "chemical_potentials_from_elements_at_0_K_eV": {"V": -1.79, "Si": -0.25}, "in_equilibrium_with": ["the phases into which the crystal would decompose, in its place", "solid SiP from the Materials Project", "solid SiP₂ from the Materials Project", "solid VP₄ from the Materials Project"]}, "unpaired_electrons": {"0": 1}}, "structure": {"cell": {"a": 5.083}, "sites": [["Si", "3c", 0, 0.5, 0.5], ["P", "4e", 0.2274, 0.2274, 0.2274]], "relaxed_in": "r²SCAN", "starting_structure": "a calculated one from the Alexandria database"}, "ground_state": {"method": "r²SCAN", "program": "our DFT code", "energy_above_hull_meV_per_atom": 31, "magnetic_order": "none"}, "notes_on_the_results": {"notes": ["Charges from +1 to −1 were calculated, in a supercell of 56 atoms whose images lie 10.2 Å apart. There, at one mean-value k-point, away from Γ, VASP relaxed 16 defect structures with PBEsol, and then, with r²SCAN, the best at each charge that the defect held. A relaxation stops, often at its first step in the second functional, once it is predicted to gain under 4 meV more in the first or 8 meV in the second, and that gain is counted. One that runs out of steps may have up to 50 meV left. The size correction (after Kumagai and Oba) uses a static permittivity of 13.1.", "Aligned by the mean electrostatic potential, HSE06's valence-band top lies 0.31 eV below r²SCAN's, and its conduction-band bottom 0.08 eV above r²SCAN's, whose gap is 0.63 eV with the supercell's settings. Unless it is said below, a deep level stays put while those edges move, so its depth changes by that edge's shift.", "The defect is neutral at every Fermi level, with no level in the gap. No positive state was found to be stable in the gap (though the crossing (+1/0) lies only 0.25 eV inside the valence band). No negative state was found to be stable in the gap (though the crossing (0/−1) lies only 0.02 eV inside the conduction band).", "At a charge of 0, with one unpaired electron and 75% of the atoms' spin on one V, it has 4 P at 2.30 Å, where Si had 4 P at 2.27 Å.", "These energies put the crystal 31 meV per atom above its competing phases of other formulas, so it is taken as level with them, which narrows the chemical potentials' range or fixes them.", "The remaining notes are on the crystal's structure and ground state.", "At its size, the gap in r²SCAN is typically 20 to 40% too narrow, by our tests, and can be under half the real one."]}, "run_times": {"this_property": ["Our DFT code, r²SCAN single point (7 atoms, 5×5×5 k-mesh): 3 s on 4 vCPUs (Intel Xeon 6975P-C).", "Our DFT code, HSE06 single point with band energies (7 atoms, 108 k-points, bands at 2 k-points): 15 s on 16 vCPUs (AMD EPYC).", "Our DFT code, r²SCAN single point with band energies (7 atoms, 128 k-points, bands at 4 k-points): 4 s on 4 vCPUs (AMD EPYC).", "Our DFT code, r²SCAN DFPT Γ-point phonons, permittivity and Born charges with their ground state (7 atoms, 500 k-points, 14×14×14 k-mesh for the density and further k-points of its own for the field's response): 45 s on 16 vCPUs (AMD EPYC).", "pydefect, finite-size charge corrections, 16 runs: 2 to 3 s each on 4 vCPUs, summing to 33 s.", "Its runs, timed or not, include those on the perfect crystal, and any on an element, but not those behind its hull of competing phases."]}}